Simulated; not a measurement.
{"formula": "LaHg3", "space_group": "P6_3/mmc", "property": "orbital make-up of the electronic states", "method": {"name": "r²SCAN, with Löwdin's projections of the states", "program": "our DFT code", "known_error": "In our tests on 61 crystals, our DFT code and VASP agreed within 0.05 eV on a centre and 1 point on a share nine times in ten, but another choice of orbitals often changes a share by 10 to 60% of itself, and typically moves a centre by 0.1 eV, or by 0.3 for an early metal's d and 0.7 for a metal's p."}, "notes": ["Our DFT code projects the states on free atoms' orbitals, made orthogonal by Löwdin's method, and our own script averages over energy, so counts and shares are approximate.", "A shell's centre is the mean energy of the middle 80% of its filled states, over all its element's atoms, and its marks are the means around their 10% and 90% points. Its count includes its share of the bonds, so a formally empty shell has one too.", "Energies are from the Fermi level, and states are counted down to −12 eV, or −17 for La 5d and Hg 5d. A shell may have gaps between its marks, so its centre is a mean and needn't be a level. Weight in a distant band can pull a mark far out, and the centre too.", "Densities of states are of both spins, and are converged to about 5%, except beside narrow peaks and in dips. Those at the Fermi level are averaged over about 0.1 eV, so beside a steep edge they take in its tail.", "The rest of the states lies in shells that aren't named, such as most elements' outer s, or in no orbital, as between the atoms. Most metals' empty p shells aren't projected on, so their neighbours' counts and shares take in part of that weight.", "The d shell of La is wide enough to take in part of the neighbours' states, so its weight in the filled states and at the Fermi level can be too high.", "The f shell of La is empty in the free atom, so its count is mixed in from other states, and its weight in the filled states and at the Fermi level depends much on the projection.", "These states are calculated without spin–orbit coupling, which would split Hg 5d."], "caution": "The crystal's structure or ground state is in some doubt; see the notes after the results.", "structure": {"cell": {"a": 6.905, "c": 5.028}, "sites": [["La", "2c", "1/3", "2/3", 0.25], ["Hg", "6h", 0.8402, 0.6804, 0.25]], "relaxed_in": "r²SCAN", "starting_structure": "a calculated one from the Materials Project"}, "values": {"filled_shells": {"La 5d": {"electrons_per_atom": 2.8, "centre_eV": -2.11, "lower_mark_eV": -6.9, "upper_mark_eV": -0.2}, "La 4f": {"electrons_per_atom": 0.2, "centre_eV": -1.79, "lower_mark_eV": -7.2, "upper_mark_eV": -0.1}, "Hg 5d": {"electrons_per_atom": 9.9, "centre_eV": -7.54, "lower_mark_eV": -8.2, "upper_mark_eV": -6.9}}, "states_at_the_fermi_level_per_eV_per_atom": 0.65, "mean_states_per_eV_per_atom_in_ranges_from_the_fermi_level": {"−1.5 to 0 eV": 0.48, "−0.3 to 0 eV": 0.8, "0 to 0.3 eV": 0.66, "0 to 1.5 eV": 0.63}, "shares_at_the_fermi_level_percent": {"La 5d": 56, "La 4f": 5, "Hg 5d": 3, "the rest": 36}, "states_at_the_fermi_level_per_eV_per_atom_of_its_element": {"La 5d": 1.44, "La 4f": 0.13, "Hg 5d": 0.022}}, "ground_state": {"method": "r²SCAN", "program": "our DFT code", "energy_above_hull_meV_per_atom": 0, "magnetic_order": "none"}, "notes_on_the_results": {"notes": ["Within 1.5 eV of the Fermi level the density of states, per eV and atom and averaged over about 0.1 eV, is highest (1.33) at the upper end of that range. Within 1.5 eV of the Fermi level it is lowest (0.14) at the lower end of that range.", "The remaining notes are on the crystal's structure and ground state.", "Only estimates put some other structures of this formula higher, so one may still be lower. They rest partly on a stored DFT result in VASP's r²SCAN, shifted by a fit to the scale of our DFT code's r²SCAN, and partly on a structure that a learned potential relaxed, and DFT didn't."]}, "run_times": {"this_property": ["Our DFT code, r²SCAN single point with density of states (8 atoms, 252 k-points, 1,573-point k-mesh for the density of states): 53 s on 4 vCPUs (AMD EPYC)."]}}